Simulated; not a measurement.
{"formula": "Zr(SeO4)2", "space_group": "Pnma", "property": "electric field gradients and quadrupole couplings", "method": {"name": "r²SCAN", "program": "dft", "known_error": "In our tests on 74 crystals, 83 quadrupole couplings of various elements lay typically 10% from the measured ones, and within 25% four times in five, though small ones can be far off."}, "notes": ["The gradients are for atoms at rest. Vzz is the tensor's principal value of largest size. A coupling is the size of eQVzz/h, for the isotope's tabulated quadrupole moment Q (Stone, IAEA, INDC(NDS)-0833, 2021). A site's number counts its element's sites in the structure's order.", "The remaining notes are on the crystal's structure and ground state.", "The gap in r²SCAN is typically 20 to 30% too narrow, by our tests."], "caution": "Some of these results are doubtful; see the notes after them.", "structure": {"cell": {"a": 8.917, "b": 5.684, "c": 11.428}, "sites": [["Zr", "4c", 0.2437, 0.25, 0.105], ["Se", "4c", 0.0005, 0.25, 0.8457], ["Se", "4c", 0.1494, 0.25, 0.4064], ["O", "4c", 0.0611, 0.25, 0.9816], ["O", "4c", 0.1238, 0.25, 0.745], ["O", "4c", 0.2752, 0.25, 0.3021], ["O", "4c", 0.4783, 0.25, 0.1464], ["O", "8d", 0.113, 0.5213, 0.168], ["O", "8d", 0.1708, 0.0129, 0.4858]], "relaxed_in": "r²SCAN", "starting_structure": "a calculated one from the Open Quantum Materials Database"}, "values": {"sites": {"Zr": {"Vzz_1e21_V_per_m2": 4.26, "asymmetry": 0.96, "isotope": "91Zr", "quadrupole_coupling_size_MHz": 18.1, "highest_NQR_line_MHz": 4.82}, "Se1": {"Vzz_1e21_V_per_m2": -9.36, "asymmetry": 0.12}, "Se2": {"Vzz_1e21_V_per_m2": -3.63, "asymmetry": 0.13}, "O1": {"Vzz_1e21_V_per_m2": 17.5, "asymmetry": 0.1, "Vzz_axis": "towards a neighbouring Se", "isotope": "17O", "quadrupole_coupling_size_MHz": 10.8, "highest_NQR_line_MHz": 3.24}, "O2": {"Vzz_1e21_V_per_m2": 19.1, "asymmetry": 0.01, "Vzz_axis": "towards a neighbouring Se", "isotope": "17O", "quadrupole_coupling_size_MHz": 11.9, "highest_NQR_line_MHz": 3.56}, "O3": {"Vzz_1e21_V_per_m2": 18.8, "asymmetry": 0.24, "Vzz_axis": "towards a neighbouring Se", "isotope": "17O", "quadrupole_coupling_size_MHz": 11.6, "highest_NQR_line_MHz": 3.45}, "O4": {"Vzz_1e21_V_per_m2": 18.2, "asymmetry": 0.07, "Vzz_axis": "towards a neighbouring Se", "isotope": "17O", "quadrupole_coupling_size_MHz": 11.3, "highest_NQR_line_MHz": 3.38}, "O5": {"Vzz_1e21_V_per_m2": 16.9, "asymmetry": 0.02, "Vzz_axis": "towards a neighbouring Se", "isotope": "17O", "quadrupole_coupling_size_MHz": 10.5, "highest_NQR_line_MHz": 3.14}, "O6": {"Vzz_1e21_V_per_m2": 18.0, "asymmetry": 0.08, "Vzz_axis": "towards a neighbouring Se", "isotope": "17O", "quadrupole_coupling_size_MHz": 11.1, "highest_NQR_line_MHz": 3.34}}}, "ground_state": {"method": "r²SCAN", "program": "dft", "energy_above_hull_meV_per_atom": 31, "magnetic_order": "none"}, "notes_on_the_results": {"notes": ["By Löwdin's projections, O2's p orbital along the axis of Vzz holds 1.33 electrons, and the two across it 1.78 each on average; O3's p orbital along the axis of Vzz holds 1.34 electrons, and the two across it 1.79 each on average; O4's p orbital along the axis of Vzz holds 1.37 electrons, and the two across it 1.79 each on average. These counts move charge from anions to cations, so they compare only between sites with like neighbours, and to about 0.03 electron. In our tests such counts followed large changes of a gradient, but not always those of about 10%.", "Where the asymmetry is near 1, Vzz's sign and axis say little."]}, "run_times": {"this_property": ["r²SCAN single point with electric field gradients (44 atoms, 80 k-points): 33 s on 16 vCPUs (Intel Xeon).", "r²SCAN single point (44 atoms, 80 k-points): 58 s on 16 vCPUs (Intel Xeon).", "Together these used 24 vCPU-minutes."]}}